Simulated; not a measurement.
{"formula": "NiSn3(PO4)4", "space_group": "Pm", "property": "piezoelectric response", "method": {"name": "r²SCAN+U (U = 2.4 eV on Ni), from the Berry phases and stresses of strained cells, the Born charges and the vibrations at Γ, at 0 K", "program": "dft", "known_error": "In our tests of r²SCAN on three crystals like wurtzite, d₃₃ was 2 to 20% from the measured one, and a soft crystal's coefficients, or those whose electrons' and atoms' parts largely cancel, can be much further off; none of those tests was on a magnet."}, "notes": ["The values leave out spin–orbit coupling.", "The remaining notes are on the crystal's structure and ground state.", "In our tests on oxides of divalent Mn or Ni, the gap in r²SCAN with a U was mostly too narrow, by up to 1.8 eV.", "r²SCAN+U can choose the wrong magnetic order, or give one to a crystal that really has none."], "caution": "Some of these results are doubtful; see the notes after them.", "values": {"largest_longitudinal_e_C_per_m2": null, "largest_longitudinal_d_pC_per_N": null, "largest_shear_d_pC_per_N": null, "size_of_hydrostatic_d_pC_per_N": null, "largest_longitudinal_g_mV_m_per_N": null, "largest_thickness_coupling_k2_percent": null, "largest_shear_thickness_coupling_k2_percent": null, "largest_clamped_film_e31f_C_per_m2": null, "largest_harvesting_figure_GPa": null, "e_C_per_m2": null, "d_pC_per_N": null}, "structure": {"cell": {"a": 4.98, "b": 6.018, "c": 10.054, "beta": 90.4}, "sites": [["Ni", "1a", 0.0382, 0, -0.0023], ["Sn", "1a", 0.3761, 0, 0.5099], ["Sn", "1b", 0.5359, 0.5, 0.9456], ["Sn", "1b", 0.8743, 0.5, 0.4421], ["P", "1a", 0.5703, 0, 0.8184], ["P", "1a", 0.7839, 0, 0.314], ["P", "1b", 0.1046, 0.5, 0.1227], ["P", "1b", 0.3569, 0.5, 0.6535], ["O", "1a", 0.0597, 0, 0.3842], ["O", "1a", 0.2719, 0, 0.8379], ["O", "1a", 0.6378, 0, 0.6681], ["O", "1a", 0.8114, 0, 0.1665], ["O", "1b", 0.1645, 0.5, 0.268], ["O", "1b", 0.2603, 0.5, 0.7985], ["O", "1b", 0.6568, 0.5, 0.6505], ["O", "1b", 0.7986, 0.5, 0.0972], ["O", "2c", 0.2442, 0.3001, 0.0495], ["O", "2c", 0.2277, 0.2958, 0.5803], ["O", "2c", 0.6082, 0.1933, 0.3749], ["O", "2c", 0.717, 0.2008, 0.8887]], "relaxed_in": "r²SCAN+U (U = 2.4 eV on Ni)", "starting_structure": "a calculated one from the Materials Project"}, "ground_state": {"method": "r²SCAN+U", "program": "dft", "energy_above_hull_meV_per_atom": 113, "magnetic_order": "antiferromagnetic"}, "notes_on_the_results": {"notes": ["No reliable coefficients were found. The lowest vibration at Γ has a frequency of 14i cm⁻¹, which is within its error of zero, so the calculation can't tell whether the crystal would distort. That vibration's kinetic energy is 51% O and 39% Sn."]}, "run_times": {"this_property": ["r²SCAN+U finite-difference Γ-point phonons with their ground state (48 atoms, 40 k-points, spin-polarised): 2.1 h on 16 vCPUs (Intel Xeon).", "r²SCAN+U single point with Berry-phase polarisation, 89 runs (48 atoms, 96 k-points, spin-polarised): 87 s to 7.5 min each on 16 vCPUs (Intel Xeon), summing to 5.3 h.", "HSE06 single point (48 atoms, 20 k-points, spin-polarised): 3.1 min on 16 vCPUs (Intel Xeon).", "HSE06 DFPT permittivity and Born charges with their ground state (48 atoms, 20 k-points, further k-points of its own for the field's response, spin-polarised): 51 min on 32 vCPUs (Intel Xeon).", "Together these used 147 vCPU-hours."]}}